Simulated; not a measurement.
{"formula": "Sr2CdUO6", "space_group": "P2_1/c", "property": "Seebeck coefficient against doping and temperature", "of": {"carriers": "electrons"}, "method": {"name": "Boltzmann equation at a constant relaxation time, on HSE06's bands with spin–orbit coupling, as our own script fitted them to its levels and r²SCAN's", "program": "The DFT code and BoltzTraP2 26.3.1", "known_error": "In our only tests with gaps over 1 eV in r²SCAN, on three oxides and TiCoSb, whose gaps reach 2.2 eV, it fell short of all 14 measured coefficients, typically by a third. Our checks add no k-points between the lines that a note describes, so a value can occasionally be off by several times what they show, above all where many bands cross near an edge, as in a supercell."}, "notes": ["Each mass is that of one parabolic band with as many electrons and the same conductivity or Seebeck coefficient.", "The values without an axis are for grains of all orientations side by side. In so low a symmetry the axes are the conductivity's principal ones, which are found anew at each doping and temperature.", "While one sign of carrier conducts, the coefficient depends on how the relaxation time changes with energy, and not on its length. The second set of values has scattering in proportion to the density of states, which in doped crystals missed measurements by more, nearly always falling short, and sometimes had the wrong sign.", "Doping only moves the Fermi level in the static crystal's bands, which is crude at 10²¹ per cm³. Phonon drag and polarons are left out, and whether the crystal can be so doped or so heated isn't calculated.", "The remaining notes are on the crystal's structure and ground state.", "Where empty 5f levels set the gap, that in r²SCAN can be far narrower than a hybrid functional's, and we haven't tested it against measurement.", "With spin–orbit coupling a gap in r²SCAN is usually too narrow, so it needn't be nearer the real one than the gap without."], "caution": "Some of these results are doubtful; see the notes after them.", "values": {"net_doping_per_cm3": [1e+18, 1e+19, 1e+20, 1e+21], "seebeck_coefficient_microvolt_per_K": {"300 K": [-802, -603, -404, -201], "600 K": [-812, -613, -414, -210], "900 K": [-823, -625, -426, -223]}, "seebeck_coefficient_with_scattering_by_density_of_states_microvolt_per_K": {"300 K": [-794, -596, -397, -194], "600 K": [-811, -613, -414, -210], "900 K": [-882, -684, -486, -292]}, "seebeck_coefficient_by_axis_microvolt_per_K": {"best conducting": {"300 K": [-798, -600, -401, -197], "600 K": [-810, -611, -412, -208], "900 K": [-819, -621, -422, -218]}, "second": {"300 K": [-796, -598, -399, -194], "600 K": [-808, -609, -410, -206], "900 K": [-823, -624, -425, -223]}, "third": {"300 K": [-817, -618, -419, -216], "600 K": [-820, -622, -423, -219], "900 K": [-833, -634, -435, -233]}}, "conductivity_over_relaxation_time_1e18_per_ohm_m_s": {"300 K": [0.00016, 0.0016, 0.015, 0.14], "600 K": [7.5e-05, 0.00075, 0.0075, 0.069], "900 K": [5e-05, 0.0005, 0.005, 0.046]}, "conductivity_over_relaxation_time_by_axis_1e18_per_ohm_m_s": {"best conducting": {"300 K": [0.00023, 0.0023, 0.023, 0.21], "600 K": [0.00011, 0.0011, 0.011, 0.1], "900 K": [7.3e-05, 0.00073, 0.0072, 0.067]}, "second": {"300 K": [0.00013, 0.0013, 0.013, 0.12], "600 K": [6.1e-05, 0.00061, 0.006, 0.055], "900 K": [4e-05, 0.0004, 0.004, 0.037]}, "third": {"300 K": [0.0001, 0.001, 0.01, 0.094], "600 K": [5.4e-05, 0.00054, 0.0054, 0.05], "900 K": [3.8e-05, 0.00038, 0.0037, 0.035]}}, "fermi_level_above_the_conduction_band_bottom_eV": {"300 K": [-0.22, -0.16, -0.1, -0.04], "600 K": [-0.46, -0.34, -0.22, -0.1], "900 K": [-0.71, -0.53, -0.35, -0.17]}, "conductivity_mass_in_electron_masses": {"300 K": [180, 180, 180, 200], "600 K": [370, 370, 380, 410], "900 K": [560, 560, 570, 610]}, "seebeck_mass_in_electron_masses": {"300 K": [11, 11, 11, 9.7], "600 K": [5.9, 5.9, 5.8, 5.2], "900 K": [4.3, 4.3, 4.3, 3.9]}, "highest_power_factor_over_relaxation_time_1e10_W_per_m_K2_s": {"300 K": 0.56, "600 K": 0.3, "900 K": 0.23}, "doping_at_that_power_factor_per_cm3": {"300 K": 1e+21, "600 K": 1e+21, "900 K": 1e+21}, "seebeck_coefficient_at_that_power_factor_microvolt_per_K": {"300 K": -201, "600 K": -210, "900 K": -223}, "gap_of_these_bands_eV": 3.47}, "structure": {"cell": {"a": 5.902, "b": 6.06, "c": 10.219, "beta": 124.8}, "sites": [["Sr", "4e", 0.2344, 0.0493, 0.7476], ["Cd", "2a", 0, 0, 0], ["U", "2d", 0.5, 0, 0.5], ["O", "4e", 0.1677, 0.19, 0.4526], ["O", "4e", 0.2547, 0.7191, 0.4424], ["O", "4e", 0.3637, 0.0391, 0.2633]], "relaxed_in": "r²SCAN", "starting_structure": "a calculated one from the Materials Project"}, "ground_state": {"method": "r²SCAN", "program": "dft", "energy_above_hull_meV_per_atom": 2, "magnetic_order": "none"}, "notes_on_the_results": {"notes": ["Those differ slightly, which adds to the error of any difference between the runs, and can by itself fail a check.", "The electrons are so heavy that they may hop rather than move in bands, which the calculation assumes.", "The bands are r²SCAN's, corrected by a fit to HSE06's own levels at 38 k-points. Near the edges the fit misses a point that is left out of it by about 2 meV, on average.", "The bands have a gap of 3.47 eV, against a gap of 1.88 eV in r²SCAN with spin–orbit coupling. HSE06 places f bands only roughly, so these results would be unreliable if the narrow f bands of U lay near a band edge, which this calculation doesn't tell.", "Within 0.3 eV of their bottom, the conduction bands have minima at the zone-boundary point k = (0.5, 0.5, −0.5) (one valley) and at the zone-boundary point k = (0.5, 0.5, 0) (one valley, 0.03 eV higher). Here k is in the reciprocal axes of the conventional cell. Valleys with a barrier of under 15 meV between them count as one. Where two bands cross, the interpolation can make the crossing look like a valley.", "The electrons are so heavy that their band is probably the f band of U, so these values are unreliable.", "The sums count the calculated bands' states within 1.2 eV of the band edges, with BoltzTraP2's limit on the Fermi function's argument (fd._FD_XMAX) set to 60. For the second set, our script finds the mean squared velocity at each energy in bins of 0.005 meV, on up to eight randomly shifted k-meshes.", "BoltzTraP2 interpolated the bands from 1,129 k-points that symmetry leaves distinct, and misses further points near the edges by about 1 meV. The crystal's lattice planes lie up to 8.4 Å apart, so each k-point near a band edge was put on a line of 16 across the zone, at right angles to those planes. As a check, the sums were repeated with lines of half as many, and with a Fourier series that is smoother from one line to the next, each time with other random shifts. That changes the given tables of Seebeck coefficients and conductivities by 2% or less, with a coefficient's size taken as at least 86 μV/K and at most 500.", "The highest power factor is sought among the dopings of 10¹⁷ to 10²¹ per cm³ that give the coefficient the carriers' own sign, and leave the Fermi level within 0.5 eV of the gap. At 300, 600 and 900 K it is still rising at one of those limits."]}, "run_times": {"this_property": ["r²SCAN+SOC single point with band energies, 6 runs (20 atoms, 36 k-points): from 12 s (bands at 5 k-points) to 82 s (bands at 76 k-points) on 16 vCPUs, summing to 4.7 min.", "Gaussian-process model of a hybrid's correction to the bands, 3 runs: 1 to 2 s each on 4 vCPUs (AMD EPYC), summing to 5 s.", "HSE06+SOC single point with band energies, 4 runs (20 atoms, 18 k-points, light settings): from 8.1 min to 8.8 min (both of those: bands at 6 k-points) on 32 vCPUs, summing to 34 min.", "r²SCAN+SOC single point with band energies, 12 runs (20 atoms, 36 k-points): from 2.8 min (bands at 80 k-points) to 5.6 min (bands at 79 k-points) on 16 vCPUs (Intel Xeon), summing to 48 min.", "BoltzTraP2, band interpolation and Boltzmann transport, 3 runs (20 atoms, 16 bands): from 24 s (1,129 irreducible k-points) to 27 s (572 irreducible k-points) on 4 vCPUs (AMD EPYC), summing to 78 s.", "BoltzTraP2, band interpolation and search for valleys (20 atoms, 16 bands, 184 irreducible k-points): 4 s on 4 vCPUs (AMD EPYC).", "Together these used 32 vCPU-hours."]}}